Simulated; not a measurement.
{"formula": "RbKMnF4", "space_group": "I4mm", "property": "band gap", "method": {"name": "HSE06, without phonons or spin–orbit coupling", "program": "dft"}, "notes": ["Whether the gap is direct is judged in the zone of the magnetic cell, which is twice as large as the crystal's primitive cell and folds its bands.", "Excitations within a partly filled d shell can absorb light far below this gap.", "The remaining notes are on the crystal's structure and ground state.", "r²SCAN+U can choose the wrong magnetic order, or give one to a crystal that really has none."], "structure": {"cell": {"a": 4.206, "c": 13.549}, "sites": [["Rb", "2a", 0, 0, 0], ["K", "2a", 0, 0, 0.2915], ["Mn", "2a", 0, 0, 0.6474], ["F", "2a", 0, 0, 0.4902], ["F", "2a", 0, 0, 0.8022], ["F", "4b", 0, 0.5, 0.1508]], "relaxed_in": "r²SCAN+U (U = 1.7 eV on Mn)", "starting_structure": "a calculated one from the Alexandria database"}, "values": {"band_gap_eV": 4.89, "gap_type": "indirect", "least_direct_gap_eV": 4.99, "sizes_of_the_largest_moments_within_atomic_spheres_μB": {"Mn": 4.24}}, "ground_state": {"method": "r²SCAN+U", "program": "dft", "energy_above_hull_meV_per_atom": 9, "band_gap_eV": 3.87, "magnetic_order": "antiferromagnetic"}, "notes_on_the_results": {"on_the_method": {"known_error": "We have no test on such salts of divalent manganese, and in our tests on ten ionic halides without moments, to which it gave 4 to 6 eV, HSE06 was 1.1 to 2.6 eV narrower than the measured band gap."}}, "run_times": {"this_property": ["HSE06 single point with band energies (14 atoms, 24 k-points, bands at 3 k-points, spin-polarised): 37 s on 16 vCPUs (Intel Xeon)."]}}